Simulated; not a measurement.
{"formula": "K2TlPaTe4", "space_group": "P2/m", "property": "band gap", "method": {"name": "HSE06, without phonons or spin–orbit coupling, but for the values that name the coupling", "program": "dft", "known_error": "In our three tests on gaps that end in an empty f level, HSE06 without spin–orbit coupling lay 0 to 1.1 eV above the measured optical gap."}, "notes": ["The change that spin–orbit coupling makes to the gap is from HSE06 made self-consistent with it.", "Coordinates of k are in the reciprocal axes of the conventional cell.", "The remaining notes are on the crystal's structure and ground state.", "Few compounds of Pa have been made, so a missing competing phase is likelier than usual.", "The ground state's two gaps alone don't show whether spin–orbit coupling has inverted the bands."], "values": {"band_gap_eV": 1.15, "gap_type": "indirect", "valence_top_at": "zone-boundary point k = (0, 0, 0.5)", "conduction_bottom_at": "zone-boundary point k = (0, 0.5, 0.5)", "least_direct_gap_eV": 1.47, "least_direct_gap_at": "zone-boundary point k = (0.5, 0.5, 0)", "band_gap_with_spin_orbit_eV": 0.93, "least_direct_gap_with_spin_orbit_eV": 1.27}, "structure": {"cell": {"a": 8.23, "b": 4.587, "c": 8.335, "beta": 107.46}, "sites": [["K", "1a", 0, 0, 0], ["K", "1f", 0, 0.5, 0.5], ["Tl", "1e", 0.5, 0.5, 0], ["Pa", "1g", 0.5, 0, 0.5], ["Te", "2m", 0.2861, 0, 0.7244], ["Te", "2n", 0.2925, 0.5, 0.287]], "relaxed_in": "r²SCAN+rVV10", "starting_structure": "a calculated one from the Alexandria database"}, "ground_state": {"method": "r²SCAN+rVV10", "program": "dft", "energy_above_hull_meV_per_atom": 13, "band_gap_eV": 0.53, "band_gap_with_spin_orbit_eV": 0.3, "magnetic_order": "none"}, "run_times": {"this_property": ["HSE06 single point with band energies, 3 runs (8 atoms, bands at 7 k-points): from 56 s (12 k-points) to 3.1 min (54 k-points) on 16 vCPUs (Intel Xeon), summing to 5.9 min.", "HSE06+SOC single point with band energies (8 atoms, 30 k-points, bands at 2 k-points): 11 min on 16 vCPUs (Intel Xeon).", "Together these used 4.5 vCPU-hours."]}}